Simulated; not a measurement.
{"material": "amorphous Si₄₀K₂₇Al₂₀Ge₁₃ oxide", "family": "silicate glasses and oxynitrides", "design": {"base": "Si", "second": "Al", "second_percent": 20, "third": "Ge", "third_percent": 13, "fourth": "K", "fourth_percent": 27, "nitrogen": 0}, "nominal_atomic_percent": {"Al": 8.02, "Ge": 5.21, "K": 10.82, "O": 59.92, "Si": 16.03}, "method": "One cell of this glass, which learned potentials quenched from the melt and DFT then relaxed. One cell's values scatter about the glass's. Springs kept the hot anions from pairing. So fast a quench leaves more disorder than a real glass has, and the composition may really crystallise or unmix. VASP then calculated the cells in r²SCAN+rVV10 at one k-point, without spin. A cell counts as relaxed if no force is over 0.15 eV/Å. A learned potential proposes how the ions follow a strain or a field, and directions in which it slides are pinned. That can leave one cell's modulus a fifth too high. The moduli are Voigt's averages, an upper bound. Neighbours are counted within 1.32 times the cation's usual distance to its three nearest anions, and their means are over the cations. The mean bond length averages each kind of bond's median. The formation energy is from the elements' crystals and molecules, whose runs had their own cutoff and k-meshes, with no correction. The electrons' responses are plain r²SCAN's. The spectrum is of independent electrons on a finer mesh, with the empty bands raised by HSE06's shift. Tauc's line is fitted where α is 30,000 to 200,000 per cm, and no gap is given where it ends well below the cells' lowest transitions. The index is at 633 nm, from ε∞ in a finite field, with that spectrum's dispersion.", "check_against_measurements": {"summary": "Against measurements on dense films and bulk glasses of oxides and oxynitrides, this method's mean error, and its root-mean-square error in a change, were: density 1% low and 5% (45 cases); Young's modulus 18% low and 21% (29 cases); index 1% high and 3% (34 cases); dielectric constant κ 3% low and 37% (76 cases); Tauc gap 13% low and 23% (31 cases, and 1 with no value). Over amorphous materials of all sorts, they were 1% high and 2% for 50 bond lengths, and 1% high and 13% for 53 coordination numbers. No formation energy or thermal conductivity was compared.", "properties": {"density": {"bar": "met", "least_change_taken_as_resolved": "12%"}, "Young's modulus": {"bar": "missed, with an error in a change of 21% (23% among films), against a bar of 11% and 64% for predicting no change", "least_change_taken_as_resolved": "26%"}, "refractive index": {"bar": "missed, with an error in a change of 4.1% among films, against a bar of 3.5% and 19% for predicting no change", "least_change_taken_as_resolved": "7%"}, "dielectric constant κ": {"bar": "missed, with an error in a change of 37% (45% among films), against a bar of 15% and 90% for predicting no change", "least_change_taken_as_resolved": "57%"}, "Tauc gap": {"bar": "missed, with an error in a change of 23%, against a bar of 9% and 39% for predicting no change", "least_change_taken_as_resolved": "26%"}, "mean bond length": {"bar": "missed, with an error in a change of 2.7% among films, against a bar of 2% and 22% for predicting no change", "least_change_taken_as_resolved": "4%"}, "mean coordination number": {"bar": "missed, with an error in a change of 13% (15% among films), against a bar of 10% and 69% for predicting no change", "least_change_taken_as_resolved": "17%"}}}, "atoms_in_the_cell": {"Al": 7, "Ge": 6, "K": 11, "O": 60, "Si": 16}, "density_g_per_cm3": 2.634, "youngs_modulus_gpa": 55.212, "mean_coordination": 4.725, "mean_bond_length_angstrom": 2.139, "formation_energy_ev_per_atom": -2.702, "static_dielectric_constant": 5.545, "refractive_index": 1.527, "tauc_gap_ev": 5.389, "bulk_modulus_gpa": 31.648, "shear_modulus_gpa": 22.829, "electronic_dielectric_constant": 2.298, "hse06_gap_between_levels_at_gamma_ev": 5.004, "failures": [], "structure_from_the_learned_potential": {"cubic_cell_side_angstrom": 11.635, "positions_angstrom": {"Al": [[4.211, 6.881, 4.471], [3.292, 8.527, 7.093], [10.979, 3.027, 5.195], [2.113, 6.248, 8.909], [2.356, 2.203, 5.968], [7.291, 1.591, 0.255], [6.998, 1.424, 6.124]], "Ge": [[5.309, 10.178, 8.512], [7.334, 7.07, 4.434], [11.327, 7.124, 7.375], [8.023, 4.375, 5.965], [9.64, 11.57, 7.6], [0.56, 10.053, 6.487]], "K": [[4.918, 4.769, 7.556], [9.814, 10.163, 1.995], [7.292, 7.244, 11.124], [4.922, 10.549, 4.555], [0.828, 7.493, 4.091], [3.368, 1.758, 2.06], [9.05, 3.211, 8.988], [1.549, 11.296, 9.645], [0.124, 8.305, 11.289], [4.586, 11.081, 0.1], [0.888, 3.371, 11.001]], "O": [[3.196, 7.643, 5.646], [7.676, 5.515, 7.351], [4.608, 2.467, 8.701], [9.715, 6.992, 7.965], [2.804, 1.166, 7.282], [3.654, 5.007, 1.068], [2.215, 4.952, 7.759], [6.872, 3.163, 6.364], [1.174, 5.09, 1.907], [4.563, 6.861, 10.965], [8.582, 0.931, 6.72], [0.759, 9.136, 2.083], [10.564, 6.189, 2.738], [10.412, 3.853, 1.557], [3.312, 2.047, 11.071], [9.601, 3.684, 6.032], [8.03, 7.73, 5.919], [8.791, 9.704, 10.176], [2.735, 8.99, 10.786], [8.35, 0.234, 11.602], [0.83, 3.147, 6.317], [11.393, 8.494, 6.275], [0.078, 5.672, 6.485], [9.197, 9.858, 7.567], [8.136, 3.052, 2.877], [6.47, 1.324, 1.803], [9.471, 7.711, 0.793], [8.324, 5.413, 1.583], [10.967, 1.355, 4.663], [0.691, 10.603, 4.82], [9.56, 0.499, 9.267], [7.499, 8.006, 8.491], [3.098, 4.012, 3.37], [3.437, 7.485, 8.638], [6.967, 10.633, 8.551], [0.653, 0.126, 2.604], [11.375, 11.396, 7.284], [11.544, 4.039, 3.935], [6.974, 1.099, 4.398], [5.232, 9.069, 9.894], [4.292, 11.517, 8.963], [8.253, 3.076, 0.242], [5.98, 1.834, 10.791], [8.345, 7.628, 3.124], [11.497, 4.042, 8.688], [3.119, 6.626, 3.095], [5.508, 3.091, 3.514], [2.022, 9.724, 7.323], [5.751, 7.728, 4.196], [2.389, 5.571, 10.478], [10.896, 10.931, 11.263], [1.98, 1.283, 4.548], [0.71, 7.268, 8.755], [4.829, 5.308, 4.915], [3.101, 10.726, 2.288], [4.783, 4.266, 10.483], [7.696, 5.347, 4.545], [3.835, 3.037, 5.653], [4.807, 9.401, 7.071], [5.502, 0.761, 6.808]], "Si": [[2.743, 5.249, 2.379], [4.31, 1.125, 7.846], [8.226, 7.05, 7.364], [11.336, 4.765, 2.561], [4.383, 3.863, 4.402], [3.84, 5.399, 11.159], [0.707, 4.413, 7.417], [8.749, 3.83, 1.564], [6.792, 2.122, 3.169], [4.621, 2.592, 10.355], [8.121, 9.51, 8.727], [3.893, 8.154, 10.166], [9.2, 6.765, 2.004], [9.473, 11.191, 10.652], [0.614, 0.521, 4.208], [1.574, 10.423, 2.309]]}}, "structure_relaxed_by_dft": {"cubic_cell_side_angstrom": 11.582, "positions_angstrom": {"Al": [[4.186, 6.862, 4.446], [3.306, 8.465, 7.093], [10.908, 2.99, 5.164], [2.103, 6.191, 8.888], [2.332, 2.185, 5.933], [7.256, 1.573, 0.229], [6.967, 1.416, 6.089]], "Ge": [[5.321, 10.109, 8.511], [7.296, 7.073, 4.405], [11.281, 7.092, 7.336], [7.968, 4.374, 5.921], [9.626, 11.554, 7.57], [0.599, 10.02, 6.474]], "K": [[4.894, 4.767, 7.539], [9.734, 10.135, 2.032], [7.23, 7.186, 11.075], [4.837, 10.517, 4.541], [0.825, 7.48, 4.064], [3.335, 1.77, 2.04], [8.968, 3.236, 8.949], [1.578, 11.289, 9.625], [0.098, 8.283, 11.194], [4.561, 11.02, 0.117], [0.823, 3.28, 10.938]], "O": [[3.174, 7.608, 5.631], [7.612, 5.511, 7.312], [4.553, 2.445, 8.63], [9.671, 6.959, 7.937], [2.773, 1.105, 7.215], [3.653, 4.905, 1.088], [2.204, 4.921, 7.707], [6.808, 3.158, 6.298], [1.161, 5.072, 1.888], [4.535, 6.798, 10.966], [8.554, 0.978, 6.709], [0.722, 9.072, 2.038], [10.494, 6.16, 2.742], [10.344, 3.852, 1.512], [3.284, 2.011, 11.005], [9.55, 3.686, 6.003], [7.99, 7.731, 5.895], [8.877, 9.677, 10.131], [2.715, 8.934, 10.782], [8.357, 0.244, 11.564], [0.807, 3.115, 6.281], [11.341, 8.48, 6.253], [0.08, 5.65, 6.418], [9.155, 9.848, 7.511], [8.093, 3.036, 2.853], [6.419, 1.316, 1.771], [9.427, 7.681, 0.757], [8.252, 5.411, 1.573], [10.897, 1.316, 4.64], [0.735, 10.55, 4.8], [9.576, 0.539, 9.239], [7.481, 8.001, 8.48], [3.05, 4.0, 3.404], [3.436, 7.423, 8.635], [6.965, 10.617, 8.62], [0.62, 0.116, 2.564], [11.364, 11.377, 7.26], [11.483, 3.982, 3.893], [6.948, 1.077, 4.367], [5.223, 9.005, 9.901], [4.271, 11.442, 8.924], [8.174, 3.085, 0.215], [5.959, 1.775, 10.69], [8.309, 7.641, 3.099], [11.427, 4.041, 8.643], [3.113, 6.607, 3.057], [5.465, 3.066, 3.498], [2.052, 9.673, 7.327], [5.708, 7.727, 4.155], [2.38, 5.484, 10.443], [10.936, 10.95, 11.252], [1.968, 1.3, 4.488], [0.719, 7.228, 8.72], [4.82, 5.297, 4.898], [3.066, 10.679, 2.23], [4.792, 4.214, 10.438], [7.67, 5.348, 4.494], [3.821, 3.018, 5.665], [4.841, 9.306, 7.071], [5.488, 0.723, 6.77]], "Si": [[2.725, 5.215, 2.376], [4.278, 1.084, 7.79], [8.181, 7.04, 7.34], [11.269, 4.741, 2.538], [4.359, 3.845, 4.407], [3.83, 5.322, 11.129], [0.692, 4.392, 7.364], [8.682, 3.831, 1.537], [6.751, 2.104, 3.143], [4.598, 2.547, 10.282], [8.132, 9.494, 8.718], [3.876, 8.096, 10.165], [9.15, 6.757, 1.985], [9.511, 11.176, 10.625], [0.611, 0.506, 4.168], [1.538, 10.368, 2.22]]}}, "run_times": ["melt and quench on the learned potential PET-MAD-S 1.6 (with VASP's single points, to correct its pressure), 6 runs (98 to 102 atoms): 7,031 to 13,603 s each on 4 vCPUs (AMD EPYC).", "r²SCAN+rVV10 relaxation in VASP, 6 runs (98 to 102 atoms): 646 to 3,262 s each on 16 vCPUs (AMD EPYC, Intel Xeon).", "r²SCAN response to a field in VASP, 4 runs (98 to 101 atoms): 987 to 2,969 s each on 16 vCPUs (AMD EPYC, Intel Xeon).", "r²SCAN+rVV10 force constants in VASP, 4 runs (98 to 101 atoms): 1,058 to 1,993 s each on 16 vCPUs (AMD EPYC).", "r²SCAN+rVV10 elastic constants in VASP, 6 runs (98 to 102 atoms): 2,205 to 3,035 s each on 16 vCPUs (AMD EPYC, Intel Xeon).", "HSE06 levels in VASP, 4 runs (98 to 101 atoms): 167 to 302 s each on 16 vCPUs (AMD EPYC, Intel Xeon).", "r²SCAN optical spectrum in VASP, 4 runs (98 to 101 atoms): 631 to 1,418 s each on 16 vCPUs (AMD EPYC)."]}